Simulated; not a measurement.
{"formula": "EuTiO3", "space_group": "Pm-3m", "property": "magnetic moments under pressure", "method": {"name": "r²SCAN, from cells of slightly less and more volume with the shape and atoms relaxed, at 0 K", "program": "dft", "known_error": "In our tests of r²SCAN on three strongly magnetic metals, the net moment's fall with pressure was within 12% of the measured one in two of them, but three times too small in YFe₂, and in 29 crystals whose d ln m/d ln V was 1 or more, another meta-GGA found no magnetic order in half, and typically differed by a factor of two in the rest."}, "notes": ["The remaining notes are on the crystal's structure and ground state.", "A real form can lie above another if it is made at high pressure or temperature. DFT can also misrank two forms, as r²SCAN puts rutile above anatase, and hcp Co above bcc.", "r²SCAN can make the volume of a compound of divalent Eu 5% too small.", "r²SCAN can choose the wrong magnetic order in a metal."], "caution": "The crystal's structure or ground state is in some doubt; see the notes after the results.", "values": {"log_moment_slope_with_log_volume": 0.02, "hydrostatic_bulk_modulus_GPa": 195}, "measured": ["The measured bulk modulus is 180.9 GPa, at room temperature, by x-ray diffraction under pressure, on a polycrystal (Parisiades et al., arXiv:1505.05049, 2015).", "A bulk modulus that is fitted to volumes under pressure depends on how fast the fit lets it rise with pressure, and can be off by several per cent. At room temperature it also tends to lie below its value at 0 K.", "Measured: bulk modulus 180.9 GPa (cubic perovskite, powder, 300 K, high-pressure x-ray diffraction)."], "structure": {"cell": {"a": 3.899}, "sites": [["Eu", "1a", 0, 0, 0], ["Ti", "1b", 0.5, 0.5, 0.5], ["O", "3c", 0, 0.5, 0.5]], "relaxed_in": "r²SCAN", "starting_structure": "a measured one from the Crystallography Open Database"}, "ground_state": {"method": "r²SCAN", "program": "dft", "energy_above_hull_meV_per_atom": 15, "magnetic_order": "antiferromagnetic", "kind_of_order_is_decided_in_this_method": false}, "notes_on_the_results": {"notes": ["With 2% less and more volume (steps of 0.02 in ln V), and the shape and atoms relaxed, in the same magnetic order, the pressure changes by +4.07 and −3.73 GPa, which is a bulk modulus of 195 GPa.", "The integral of the spin density's size, which is 1.37 μB per atom, changes by −0.05% when squeezed and by +0.05% when stretched, so d ln m/d ln V is 0.02.", "The remaining notes are on the crystal's structure and ground state.", "The crystal lies 15 meV per atom above another structure of this formula, one built by analogy with a form of CaTiO₃, in space group Pnma.", "The magnetic order is undecided, since the lowest states are too close to rank with confidence.", "r²SCAN puts europium's filled 4f states too high, which often closes a gap. In that functional the crystal's electrons nearly fill whole bands, so the real one may well be a semiconductor."]}, "run_times": {"this_property": ["r²SCAN relaxation in a fixed cell, 3 runs (10 atoms, 9×9×9 k-mesh, spin-polarised, 1 step): 8 to 10 s each on 16 vCPUs (AMD EPYC), summing to 28 s."]}}